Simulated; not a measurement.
{"material": "Pb(111) on SiO₂(101) (α-cristobalite structure)", "family": "metal films on oxides and halides", "design": {"metal": "Pb(111)", "substrate": "cristobalite-SiO2(101)"}, "interface": "Pb(111) on SiO₂(101) (α-cristobalite structure)", "metal_structure": "fcc", "model": "A clean film on a clean face, at 0 K. It is strained to a common cell with at least six of its atoms to a layer, and never to a smaller one or a multiple of that, even where the two lattices match, so it usually meets the face at many different sites. The work of adhesion is the work to part them, or twice the metal's surface energy if that is less. The contact angle follows from it by the Young–Dupré equation.", "method": "r²SCAN+rVV10 with PAW, in the DFT code. The learned potential PET-MAD searched for the face's reconstruction and the film's placing, and DFT relaxed the lowest that it found, with the ceramic's lower half held and the film's outer layers rigid. There is no dipole correction. The search had left different reconstructions on the slab's top and its underside, and the film was laid on each. The first is the top's, and the second is the underside's, copied to the top. The work is counted from the more stable interface, which is the second, to the lower of the two bare slabs and of the two free films. The structures, the distances and the work before the sides relax are that interface's. The ceramic's surface energy is that of a slab with the lower of those two reconstructions on both sides, by r²SCAN+rVV10, with its own PAW datasets and a smooth cutoff centred on 540 eV. The metal's surface energy is for the film's own strain, by r²SCAN+rVV10, with its own PAW datasets and a smooth cutoff centred on 330 eV. The crystal was strained in the plane as the film is, and its planes' spacing was relaxed. A slab of eight such planes, with one cell in the plane and so no room to reconstruct, was relaxed along its normal, and counted from that crystal. Left free, its planes had moved sideways by under 0.5 Å. With no strain that method gives 0.45 J/m², against 0.47 at 450 eV in the DFT code. Each material's crystal and the ceramic's surface energy were calculated once beforehand, and aren't among this design's timed runs. The crystals are from the DFT code.", "check_against_measurements": {"summary": "The work of adhesion was compared with published wetting, mostly read at second hand (Harding 1970, Ogino 1973, Li 1992, Gladkikh 2015, and others). Nearly all is of liquid drops, whose works were divided by 0.78, the median ratio of the liquids' measured tensions to the calculated surface energies. On 46 pairs, changes were 0.73 J/m² off, against 0.84 for predicting none, but changes of substrate alone were no better than predicting none, and Fe, Co and Ni on silica came out about 1 J/m² too low. So the least change is supported only for a change of metal. A single contact angle, fitted to all pairs, does better, at 0.60. Pairs that reacted in the laboratory were left out, though some are allowed here, such as Ti on MgO. The angle was not scored, and the height and the barrier are unchecked. Three pairs that were found later, on Y₂O₃ and BaTiO₃, were missed by 0.4 to 0.6 J/m², and leave those figures nearly as they are. Only 16 of the listed crystals were compared, so the rest are unchecked, as are films of Sb, Bi and compounds.", "properties": {"work of adhesion": {"bar": "missed, with an error in a change of 0.73 J/m² where at most 0.45 was allowed, and 73% of signs right where 80% were needed", "least_change_taken_as_resolved": "0.8 J/m²"}}, "failed": {"a work of adhesion's change between two substrates": "an error in a change of 0.68 J/m², against a bar of 0.45 and 0.60 for predicting no change"}}, "caution": "Some of these results are doubtful; see the notes after them.", "work_of_adhesion_J_per_m2": null, "work_to_part_J_per_m2": null, "work_to_part_before_sides_relax_J_per_m2": null, "work_to_part_by_PET_MAD_J_per_m2": null, "given_back_as_sides_relax_J_per_m2": null, "contact_angle_degrees": null, "metal_surface_energy_J_per_m2": 0.44, "ceramic_surface_energy_mean_of_both_faces_J_per_m2": 0.78, "first_layer_above_highest_ceramic_atom_angstrom": null, "first_layer_to_nearest_ceramic_atom": null, "in_the_top_angstrom_of_a_cell_of_the_bare_face": "1 O, for the reconstruction under the film", "area_angstrom2": 81.6, "film_principal_strains": [0.0567, 0.0386], "angle_as_laid_between_film_shortest_in_plane_bond_and_face_shortest_repeat_degrees": 18.8, "k_mesh": [3, 3, 1], "electron_barrier_with_HSE06_edges_eV": null, "ceramic_HSE06_gap_on_its_mesh_eV": 7.63, "barrier_range_over_the_middle_atoms_eV": null, "barrier_definition": "The bulk's HSE06 conduction edge, lined up on the electrostatic potential at the slab's middle atoms, less the slab's r²SCAN+rVV10 Fermi level. The range is the span of those atoms' line-ups. That span is between single sites of a thin, relaxed slab, and isn't the mean's error. In 173 test designs the innermost atoms alone moved the mean by at most about 0.25 eV.", "crystals": ["SiO₂ is indexed in P41212, with a = 4.897 Å, c = 6.746 Å, as DFT relaxed it. It started from the Crystallography Open Database's entry 9009686, which PET-MAD relaxed first."], "structure_relaxed_by_PET_MAD": {"cell_angstrom": [[-8.336, 4.897, 0.0], [-8.336, -4.897, 0.0], [0.0, 0.0, 37.769]], "elements": ["O", "O", "O", "O", "Si", "Si", "O", "O", "Si", "Si", "O", "O", "O", "O", "Si", "Si", "O", "O", "Si", "Si", "O", "O", "O", "O", "O", "O", "O", "O", "Si", "Si", "O", "O", "Si", "Si", "O", "O", "O", "O", "Si", "Si", "O", "O", "Si", "Si", "O", "O", "O", "O", "O", "O", "O", "O", "Si", "Si", "O", "O", "Si", "Si", "O", "O", "O", "O", "Si", "Si", "O", "O", "Si", "Si", "O", "O", "O", "O", "O", "O", "O", "O", "Si", "Si", "O", "O", "Si", "Si", "O", "O", "O", "O", "Si", "Si", "O", "O", "Si", "Si", "O", "O", "O", "O", "Pb", "Pb", "Pb", "Pb", "Pb", "Pb", "Pb", "Pb", "Pb", "Pb", "Pb", "Pb", "Pb", "Pb", "Pb", "Pb", "Pb", "Pb", "Pb", "Pb", "Pb", "Pb", "Pb", "Pb", "Pb", "Pb", "Pb", "Pb"], "positions_angstrom": [[-5.527, 2.805, 5.5], [-5.527, -2.092, 5.5], [-7.74, -3.398, 6.55], [-7.74, 1.498, 6.55], [-8.752, -3.938, 7.697], [-8.752, 0.959, 7.697], [-9.18, -0.573, 7.425], [-9.18, 4.324, 7.425], [-13.265, -1.136, 6.72], [-4.929, -1.136, 6.72], [-5.401, 0.38, 6.678], [-13.737, 0.38, 6.678], [-5.673, 2.808, 7.857], [-5.673, -2.089, 7.857], [-6.161, 1.785, 6.639], [-6.161, -3.112, 6.639], [-10.084, -3.034, 7.692], [-10.084, 1.863, 7.692], [-10.458, -1.474, 7.845], [-10.458, 3.423, 7.845], [-11.669, -1.141, 6.838], [-3.333, -1.141, 6.838], [-7.99, 1.087, 9.103], [-7.99, -3.81, 9.103], [-10.878, -1.165, 9.364], [-2.543, -1.165, 9.364], [-5.753, 1.016, 10.438], [-14.089, 1.016, 10.438], [-7.338, 0.741, 10.53], [-7.338, -4.156, 10.53], [-7.6, 4.087, 10.88], [-7.6, -0.81, 10.88], [-11.242, -1.03, 10.928], [-2.906, -1.03, 10.928], [-3.278, 0.513, 11.217], [-11.613, 0.513, 11.217], [-12.52, -1.937, 11.312], [-4.184, -1.937, 11.312], [-4.594, 1.408, 11.488], [-12.93, 1.408, 11.488], [-8.035, 1.65, 11.67], [-8.035, -3.246, 11.67], [-8.396, -1.706, 11.965], [-8.396, 3.191, 11.965], [-9.984, -1.459, 11.833], [-9.984, 3.438, 11.833], [-5.121, 1.149, 13.002], [-13.467, 1.156, 12.998], [-7.965, 3.582, 13.473], [-7.96, -1.318, 13.472], [-3.052, 1.001, 14.639], [-11.406, 1.049, 14.64], [-4.641, 0.77, 14.485], [-12.988, 0.781, 14.481], [-13.299, -0.773, 14.79], [-4.981, -0.778, 14.805], [-8.49, -1.032, 14.963], [-8.472, 3.865, 14.973], [-8.868, -4.377, 15.185], [-8.89, 0.519, 15.158], [-9.789, -1.925, 15.325], [-9.773, 2.98, 15.35], [-10.147, -3.478, 15.567], [-10.153, 1.43, 15.566], [-5.422, 1.666, 15.583], [-13.798, 1.661, 15.575], [-5.689, 3.22, 15.911], [-5.72, -1.683, 15.914], [-7.268, 3.496, 15.982], [-7.297, -1.388, 15.993], [-2.181, 1.252, 17.14], [-10.522, 1.231, 17.134], [-13.403, -1.321, 17.36], [-5.116, -1.35, 17.379], [-9.798, -3.612, 19.694], [-9.78, 1.327, 19.68], [-2.652, 0.963, 18.638], [-10.969, 0.963, 18.642], [-11.348, -0.588, 18.862], [-3.036, -0.589, 18.831], [-15.301, -0.749, 19.938], [-6.964, -0.744, 19.759], [-7.392, 0.446, 18.687], [-15.909, 0.108, 18.657], [-7.681, 2.738, 20.228], [-7.672, -2.156, 19.484], [-8.197, 1.262, 19.882], [-8.199, -3.651, 19.682], [-3.928, 1.873, 19.043], [-12.255, 1.863, 19.042], [-12.681, -1.488, 18.773], [-4.354, -1.505, 18.774], [-13.716, -0.991, 19.932], [-5.387, -1.005, 19.94], [-7.686, 0.117, 20.997], [-15.85, 0.436, 20.983], [-21.751, -1.108, 23.842], [-18.204, -1.866, 23.879], [-22.954, 2.376, 23.865], [-19.354, 1.674, 23.872], [-24.152, -3.935, 23.857], [-28.933, 0.293, 23.861], [-25.364, -0.444, 23.824], [-23.374, 0.279, 26.443], [-19.776, -0.396, 26.458], [-16.221, -1.117, 26.481], [-20.962, 3.114, 26.449], [-25.756, -2.501, 26.514], [-22.148, -3.171, 26.478], [-26.95, 0.986, 26.486], [-24.922, 1.746, 29.409], [-21.349, 1.047, 29.409], [-17.777, 0.347, 29.409], [-14.204, -0.352, 29.409], [-27.303, -1.052, 29.409], [-23.731, -1.752, 29.409], [-20.158, -2.451, 29.409], [-21.746, -1.052, 32.269], [-18.174, -1.752, 32.269], [-22.937, 2.446, 32.269], [-19.364, 1.746, 32.269], [-24.128, -3.85, 32.269], [-28.891, 0.347, 32.269], [-25.319, -0.352, 32.269]]}, "structure_relaxed_by_DFT": {"cell_angstrom": [[-8.336, 4.897, 0.0], [-8.336, -4.897, 0.0], [0.0, 0.0, 37.769]], "elements": ["O", "O", "O", "O", "Si", "Si", "O", "O", "Si", "Si", "O", "O", "O", "O", "Si", "Si", "O", "O", "Si", "Si", "O", "O", "O", "O", "O", "O", "O", "O", "Si", "Si", "O", "O", "Si", "Si", "O", "O", "O", "O", "Si", "Si", "O", "O", "Si", "Si", "O", "O", "O", "O", "O", "O", "O", "O", "Si", "Si", "O", "O", "Si", "Si", "O", "O", "O", "O", "Si", "Si", "O", "O", "Si", "Si", "O", "O", "O", "O", "O", "O", "O", "O", "Si", "Si", "O", "O", "Si", "Si", "O", "O", "O", "O", "Si", "Si", "O", "O", "Si", "Si", "O", "O", "O", "O", "Pb", "Pb", "Pb", "Pb", "Pb", "Pb", "Pb", "Pb", "Pb", "Pb", "Pb", "Pb", "Pb", "Pb", "Pb", "Pb", "Pb", "Pb", "Pb", "Pb", "Pb", "Pb", "Pb", "Pb", "Pb", "Pb", "Pb", "Pb"], "positions_angstrom": [[-5.527, 2.805, 5.5], [-5.527, -2.092, 5.5], [-7.74, -3.398, 6.55], [-7.74, 1.498, 6.55], [-8.752, -3.938, 7.697], [-8.752, 0.959, 7.697], [-9.18, -0.573, 7.425], [-9.18, 4.324, 7.425], [-13.265, -1.136, 6.72], [-4.929, -1.136, 6.72], [-5.401, 0.38, 6.678], [-13.737, 0.38, 6.678], [-5.673, 2.808, 7.857], [-5.673, -2.089, 7.857], [-6.161, 1.785, 6.639], [-6.161, -3.112, 6.639], [-10.084, -3.034, 7.692], [-10.084, 1.863, 7.692], [-10.458, -1.474, 7.845], [-10.458, 3.423, 7.845], [-11.669, -1.141, 6.838], [-3.333, -1.141, 6.838], [-7.99, 1.087, 9.103], [-7.99, -3.81, 9.103], [-10.878, -1.165, 9.364], [-2.543, -1.165, 9.364], [-5.753, 1.016, 10.438], [-14.089, 1.016, 10.438], [-7.338, 0.741, 10.53], [-7.338, -4.156, 10.53], [-7.6, 4.087, 10.88], [-7.6, -0.81, 10.88], [-11.242, -1.03, 10.928], [-2.906, -1.03, 10.928], [-3.278, 0.513, 11.217], [-11.613, 0.513, 11.217], [-12.52, -1.937, 11.312], [-4.184, -1.937, 11.312], [-4.594, 1.408, 11.488], [-12.93, 1.408, 11.488], [-8.035, 1.65, 11.67], [-8.035, -3.246, 11.67], [-8.396, -1.706, 11.965], [-8.396, 3.191, 11.965], [-9.984, -1.459, 11.833], [-9.984, 3.438, 11.833], [-5.137, 1.144, 12.988], [-13.484, 1.151, 12.984], [-7.958, 3.578, 13.464], [-7.953, -1.319, 13.464], [-3.039, 1.004, 14.571], [-11.396, 1.034, 14.572], [-4.633, 0.758, 14.47], [-12.985, 0.768, 14.468], [-13.308, -0.787, 14.758], [-4.969, -0.792, 14.769], [-8.478, -1.042, 14.967], [-8.47, 3.848, 14.973], [-8.869, -4.394, 15.164], [-8.892, 0.506, 15.148], [-9.774, -1.944, 15.312], [-9.774, 2.96, 15.325], [-10.153, -3.495, 15.547], [-10.167, 1.41, 15.547], [-5.407, 1.653, 15.566], [-13.778, 1.653, 15.563], [-5.678, 3.207, 15.903], [-5.691, -1.687, 15.909], [-7.262, 3.471, 15.968], [-7.273, -1.395, 15.978], [-2.238, 1.213, 17.089], [-10.594, 1.203, 17.084], [-13.369, -1.328, 17.326], [-5.058, -1.342, 17.343], [-9.772, -3.572, 19.613], [-9.768, 1.338, 19.598], [-2.652, 0.951, 18.623], [-10.986, 0.948, 18.625], [-11.343, -0.607, 18.84], [-3.006, -0.608, 18.821], [-15.312, -0.742, 19.915], [-6.962, -0.731, 19.72], [-7.374, 0.465, 18.64], [-15.908, 0.098, 18.604], [-7.693, 2.745, 20.175], [-7.631, -2.153, 19.385], [-8.191, 1.263, 19.849], [-8.172, -3.638, 19.626], [-3.937, 1.852, 19.01], [-12.27, 1.85, 19.023], [-12.681, -1.504, 18.767], [-4.34, -1.507, 18.775], [-13.728, -0.994, 19.888], [-5.383, -0.98, 19.9], [-7.712, 0.104, 20.939], [-15.845, 0.46, 20.925], [-21.806, -1.209, 23.922], [-18.236, -1.803, 23.933], [-22.926, 2.456, 23.959], [-19.333, 1.69, 23.922], [-24.121, -3.801, 23.939], [-28.918, 0.335, 23.902], [-25.434, -0.519, 23.926], [-23.358, 0.299, 26.475], [-19.782, -0.387, 26.501], [-16.211, -1.068, 26.51], [-20.957, 3.132, 26.5], [-25.757, -2.495, 26.591], [-22.146, -3.183, 26.577], [-26.93, 1.009, 26.524], [-24.928, 1.736, 29.271], [-21.356, 1.036, 29.271], [-17.784, 0.336, 29.271], [-14.211, -0.363, 29.271], [-27.31, -1.063, 29.271], [-23.738, -1.762, 29.271], [-20.165, -2.462, 29.271], [-21.753, -1.063, 32.131], [-18.18, -1.762, 32.131], [-22.944, 2.435, 32.131], [-19.371, 1.736, 32.131], [-24.135, -3.861, 32.131], [-28.898, 0.336, 32.131], [-25.325, -0.363, 32.131]]}, "notes_on_the_results": {"warnings": ["The face's reconstructions come from short searches, so the film or the bare face may prefer yet another.", "To fit the cell, the film's area is enlarged by over 5%. The metal's surface energy is that strained film's. The comparison with measurements used unstrained ones, so it doesn't test this one."], "why_null": "Values of work_of_adhesion_J_per_m2, work_to_part_J_per_m2, work_to_part_before_sides_relax_J_per_m2, work_to_part_by_PET_MAD_J_per_m2, given_back_as_sides_relax_J_per_m2, contact_angle_degrees, first_layer_above_highest_ceramic_atom_angstrom, first_layer_to_nearest_ceramic_atom, electron_barrier_with_HSE06_edges_eV and barrier_range_over_the_middle_atoms_eV that aren't known to be sound are left out."}, "run_times": ["search of a film's placings with PET-MAD (124 atoms): 83 s on 16 vCPUs (AMD EPYC).", "r²SCAN+rVV10 relaxation of a slab, 5 runs (28 to 124 atoms): 32 to 365 s each on 16 vCPUs (AMD EPYC, Intel Xeon).", "r²SCAN+rVV10 single point of a bare slab, 2 runs (96 atoms): 70 to 83 s each on 16 vCPUs (Intel Xeon).", "r²SCAN+rVV10 single point of a bare film in the DFT code, 2 runs (28 atoms): 32 to 85 s each on 16 vCPUs (Intel Xeon).", "r²SCAN+rVV10 single point of a joined cell, 2 runs (124 atoms): 78 to 187 s each on 16 vCPUs (Intel Xeon).", "r²SCAN+rVV10 single point of a crystal (12 atoms): 40 s on 16 vCPUs (Intel Xeon).", "HSE06 single point of a crystal (12 atoms): 16 s on 16 vCPUs (Intel Xeon).", "search of a film's placings with PET-MAD (124 atoms): 96 s on 16 vCPUs (Intel Xeon).", "r²SCAN+rVV10 relaxation of a joined cell (124 atoms): 405 s on 16 vCPUs (Intel Xeon).", "r²SCAN+rVV10 relaxation of a bare slab, 2 runs (96 atoms): 93 to 134 s each on 16 vCPUs (AMD EPYC, Intel Xeon).", "r²SCAN+rVV10 relaxation of a bare film in the DFT code, 2 runs (28 atoms): 135 to 165 s each on 16 vCPUs (Intel Xeon).", "r²SCAN+rVV10 relaxation of a metal's crystal and slab, 4 runs (8 atoms): 11 to 61 s each on 16 vCPUs (AMD EPYC, Intel Xeon)."]}